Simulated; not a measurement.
{"material": "amorphous Al₆₈Si₃₂ oxide", "family": "silicate glasses and oxynitrides", "design": {"base": "Al", "second": "Si", "second_percent": 32, "third": null, "third_percent": 0, "fourth": null, "fourth_percent": 0, "nitrogen": 0}, "nominal_atomic_percent": {"Al": 25.56, "O": 62.41, "Si": 12.03}, "method": "One cell of this glass, which learned potentials quenched from the melt and DFT then relaxed. One cell's values scatter about the glass's. Springs kept the hot anions from pairing. So fast a quench leaves more disorder than a real glass has, and the composition may really crystallise or unmix. VASP then calculated the cells in r²SCAN+rVV10 at one k-point, without spin. A cell counts as relaxed if no force is over 0.15 eV/Å. A learned potential proposes how the ions follow a strain or a field, and directions in which it slides are pinned. That can leave one cell's modulus a fifth too high. The moduli are Voigt's averages, an upper bound. Neighbours are counted within 1.32 times the cation's usual distance to its three nearest anions, and their means are over the cations. The mean bond length averages each kind of bond's median. The formation energy is from the elements' crystals and molecules, whose runs had their own cutoff and k-meshes, with no correction. The electrons' responses are plain r²SCAN's. The spectrum is of independent electrons on a finer mesh, with the empty bands raised by HSE06's shift. Tauc's line is fitted where α is 30,000 to 200,000 per cm, and no gap is given where it ends well below the cells' lowest transitions. The index is at 633 nm, from ε∞ in a finite field, with that spectrum's dispersion.", "check_against_measurements": {"summary": "Against measurements on dense films and bulk glasses of oxides and oxynitrides, this method's mean error, and its root-mean-square error in a change, were: density 1% low and 5% (45 cases); Young's modulus 18% low and 21% (29 cases); index 1% high and 3% (34 cases); dielectric constant κ 3% low and 37% (76 cases); Tauc gap 13% low and 23% (31 cases, and 1 with no value). Over amorphous materials of all sorts, they were 1% high and 2% for 50 bond lengths, and 1% high and 13% for 53 coordination numbers. No formation energy or thermal conductivity was compared.", "properties": {"density": {"bar": "met", "least_change_taken_as_resolved": "12%"}, "Young's modulus": {"bar": "missed, with an error in a change of 21% (23% among films), against a bar of 11% and 64% for predicting no change", "least_change_taken_as_resolved": "26%"}, "refractive index": {"bar": "missed, with an error in a change of 4.1% among films, against a bar of 3.5% and 19% for predicting no change", "least_change_taken_as_resolved": "7%"}, "dielectric constant κ": {"bar": "missed, with an error in a change of 37% (45% among films), against a bar of 15% and 90% for predicting no change", "least_change_taken_as_resolved": "57%"}, "Tauc gap": {"bar": "missed, with an error in a change of 23%, against a bar of 9% and 39% for predicting no change", "least_change_taken_as_resolved": "26%"}, "mean bond length": {"bar": "missed, with an error in a change of 2.7% among films, against a bar of 2% and 22% for predicting no change", "least_change_taken_as_resolved": "4%"}, "mean coordination number": {"bar": "missed, with an error in a change of 13% (15% among films), against a bar of 10% and 69% for predicting no change", "least_change_taken_as_resolved": "17%"}}}, "atoms_in_the_cell": {"Al": 26, "O": 63, "Si": 12}, "density_g_per_cm3": 2.937, "youngs_modulus_gpa": 135.253, "mean_coordination": 4.526, "mean_bond_length_angstrom": 1.771, "formation_energy_ev_per_atom": -3.095, "static_dielectric_constant": 6.72, "refractive_index": 1.622, "tauc_gap_ev": 5.82, "bulk_modulus_gpa": 85.137, "shear_modulus_gpa": 54.748, "electronic_dielectric_constant": 2.596, "hse06_gap_between_levels_at_gamma_ev": 5.696, "failures": [], "structure_from_the_learned_potential": {"cubic_cell_side_angstrom": 10.514, "positions_angstrom": {"Al": [[10.244, 3.966, 9.207], [7.312, 3.642, 5.168], [9.978, 4.861, 1.246], [1.002, 4.442, 6.646], [0.35, 10.409, 9.831], [8.245, 1.2, 9.118], [3.216, 0.309, 4.439], [6.061, 5.969, 2.219], [7.439, 7.084, 5.778], [1.662, 2.647, 1.005], [4.64, 8.123, 4.842], [4.817, 2.674, 5.121], [6.555, 1.768, 6.991], [9.101, 6.794, 10.207], [9.955, 3.055, 3.406], [4.386, 6.778, 7.364], [9.487, 8.783, 5.422], [6.569, 10.043, 4.636], [8.5, 8.66, 8.494], [6.061, 8.388, 10.052], [6.596, 0.532, 1.299], [1.167, 6.794, 8.752], [4.994, 1.075, 9.636], [9.443, 1.895, 0.93], [8.963, 10.433, 3.347], [6.334, 4.877, 7.792]], "O": [[3.304, 2.784, 1.5], [3.891, 6.465, 5.607], [6.277, 6.375, 6.903], [5.667, 6.894, 0.774], [6.436, 2.071, 4.893], [2.454, 3.517, 7.046], [8.502, 8.126, 6.792], [6.083, 0.084, 6.372], [9.346, 2.478, 9.638], [7.809, 7.915, 10.059], [8.971, 2.812, 4.977], [7.069, 3.599, 6.916], [5.639, 9.962, 0.297], [7.765, 6.202, 2.41], [3.337, 2.149, 4.305], [7.786, 5.314, 4.857], [9.118, 3.402, 1.796], [6.513, 1.479, 8.775], [4.31, 4.673, 0.083], [0.588, 8.854, 6.356], [0.785, 4.001, 0.305], [0.825, 5.141, 8.348], [6.591, 9.056, 8.398], [1.172, 2.903, 2.734], [2.41, 7.325, 7.51], [2.319, 8.195, 4.703], [5.284, 4.333, 4.888], [6.588, 5.185, 9.461], [1.35, 10.459, 8.41], [10.138, 3.393, 7.29], [0.421, 9.169, 0.521], [10.201, 6.729, 1.126], [1.735, 7.814, 2.317], [2.596, 0.107, 6.034], [10.392, 9.244, 3.754], [9.988, 5.054, 3.228], [4.751, 2.378, 6.834], [9.245, 10.21, 8.978], [9.156, 5.083, 10.113], [2.96, 4.687, 3.797], [3.862, 2.447, 9.231], [4.883, 6.604, 3.428], [8.962, 7.324, 4.538], [4.364, 10.378, 8.509], [10.037, 7.533, 8.883], [9.68, 1.321, 2.751], [2.169, 10.348, 3.169], [4.597, 8.48, 6.677], [0.941, 3.488, 5.026], [8.393, 10.107, 4.97], [1.93, 7.086, 10.274], [4.51, 4.806, 7.852], [0.644, 1.298, 0.434], [6.436, 8.206, 4.824], [5.616, 4.249, 2.166], [4.694, 9.878, 4.242], [8.35, 1.445, 7.192], [4.797, 7.135, 9.108], [7.161, 10.437, 2.876], [0.894, 6.11, 5.832], [5.554, 1.981, 0.744], [8.095, 0.847, 0.48], [0.144, 0.95, 6.174]], "Si": [[8.74, 5.984, 3.668], [4.715, 3.411, 1.089], [1.462, 8.948, 3.415], [1.241, 10.449, 6.837], [1.645, 7.488, 6.06], [4.239, 5.457, 4.387], [9.576, 2.142, 6.414], [5.357, 9.664, 7.506], [5.253, 5.856, 10.058], [1.002, 7.729, 0.88], [3.785, 3.28, 7.862], [2.131, 3.311, 3.971]]}}, "structure_relaxed_by_dft": {"cubic_cell_side_angstrom": 10.498, "positions_angstrom": {"Al": [[10.23, 3.955, 9.185], [7.288, 3.636, 5.145], [9.975, 4.845, 1.243], [0.993, 4.436, 6.626], [0.35, 10.391, 9.817], [8.229, 1.203, 9.108], [3.211, 0.309, 4.423], [6.062, 5.985, 2.228], [7.427, 7.081, 5.771], [1.68, 2.637, 0.992], [4.63, 8.117, 4.83], [4.797, 2.668, 5.117], [6.544, 1.766, 6.985], [9.08, 6.78, 10.2], [9.946, 3.044, 3.408], [4.374, 6.769, 7.353], [9.478, 8.774, 5.427], [6.56, 10.034, 4.632], [8.478, 8.651, 8.49], [6.042, 8.38, 10.046], [6.59, 0.532, 1.304], [1.163, 6.781, 8.735], [4.98, 1.061, 9.634], [9.436, 1.889, 0.937], [8.954, 10.408, 3.346], [6.324, 4.871, 7.779]], "O": [[3.315, 2.778, 1.52], [3.868, 6.45, 5.607], [6.263, 6.365, 6.889], [5.655, 6.898, 0.777], [6.416, 2.064, 4.88], [2.454, 3.516, 7.01], [8.488, 8.119, 6.792], [6.079, 0.087, 6.367], [9.34, 2.469, 9.623], [7.794, 7.906, 10.056], [8.945, 2.806, 4.966], [7.054, 3.594, 6.896], [5.627, 9.965, 0.288], [7.767, 6.232, 2.398], [3.322, 2.149, 4.302], [7.757, 5.304, 4.823], [9.1, 3.399, 1.796], [6.496, 1.48, 8.77], [4.297, 4.666, 0.094], [0.599, 8.839, 6.343], [0.792, 3.984, 0.294], [0.824, 5.131, 8.327], [6.575, 9.038, 8.392], [1.169, 2.901, 2.711], [2.409, 7.31, 7.502], [2.335, 8.191, 4.694], [5.264, 4.326, 4.883], [6.575, 5.176, 9.452], [1.349, 10.44, 8.4], [10.118, 3.387, 7.274], [0.434, 9.15, 0.52], [10.196, 6.711, 1.125], [1.746, 7.789, 2.318], [2.598, 0.108, 6.018], [10.381, 9.224, 3.752], [9.987, 5.05, 3.219], [4.744, 2.369, 6.831], [9.229, 10.196, 8.967], [9.144, 5.071, 10.097], [2.94, 4.691, 3.779], [3.831, 2.433, 9.227], [4.871, 6.61, 3.429], [8.964, 7.305, 4.554], [4.346, 10.367, 8.495], [10.02, 7.519, 8.877], [9.671, 1.315, 2.751], [2.171, 10.337, 3.147], [4.585, 8.467, 6.662], [0.92, 3.471, 5.005], [8.385, 10.098, 4.971], [1.941, 7.057, 10.254], [4.5, 4.795, 7.85], [0.655, 1.292, 0.432], [6.429, 8.199, 4.82], [5.624, 4.265, 2.172], [4.691, 9.871, 4.238], [8.333, 1.44, 7.187], [4.78, 7.129, 9.098], [7.156, 10.413, 2.874], [0.894, 6.094, 5.814], [5.555, 1.983, 0.756], [8.086, 0.844, 0.481], [0.141, 0.944, 6.162]], "Si": [[8.741, 5.983, 3.657], [4.725, 3.411, 1.104], [1.467, 8.936, 3.403], [1.245, 10.429, 6.824], [1.657, 7.47, 6.043], [4.22, 5.452, 4.38], [9.554, 2.135, 6.396], [5.342, 9.65, 7.494], [5.237, 5.851, 10.048], [1.016, 7.708, 0.878], [3.769, 3.269, 7.852], [2.121, 3.306, 3.953]]}}, "run_times": ["melt and quench on the learned potential PET-MAD-S 1.6, 3 runs (101 atoms): 3,037 to 3,543 s each on 4 vCPUs (Intel Xeon).", "r²SCAN+rVV10 relaxation in VASP, 6 runs (96 to 101 atoms): 152 to 257 s each on 16 vCPUs (AMD EPYC, Intel Xeon).", "r²SCAN response to a field in VASP, 4 runs (96 to 101 atoms): 457 to 844 s each on 16 vCPUs (AMD EPYC, Intel Xeon).", "r²SCAN+rVV10 force constants in VASP, 4 runs (96 to 101 atoms): 263 to 536 s each on 16 vCPUs (AMD EPYC).", "r²SCAN+rVV10 elastic constants in VASP, 6 runs (96 to 101 atoms): 475 to 1,130 s each on 16 vCPUs (AMD EPYC).", "HSE06 levels in VASP, 4 runs (96 to 101 atoms): 110 to 150 s each on 16 vCPUs (AMD EPYC).", "r²SCAN optical spectrum in VASP, 4 runs (96 to 101 atoms): 323 to 640 s each on 16 vCPUs (AMD EPYC, Intel Xeon).", "r²SCAN response to a field in VASP (again, by damped steps, as the Born charges had missed their sum rule) (101 atoms): 939 s on 16 vCPUs (Intel Xeon).", "melt and quench on the learned potential PET-MAD-S 1.6 (with VASP's single points, to correct its pressure), 3 runs (96 to 101 atoms): 6,021 to 6,425 s each on 4 vCPUs (AMD EPYC)."]}